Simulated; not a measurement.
{"step": "BHF2* → BHF* + F*", "face": "Rh(100)", "about": "Part of a network of reactions for the thermal atomic layer deposition of Rh on itself. The slab was cut from the crystal at rev-vdW-DF2's lattice (a = 3.811 Å), and is 7.6 Å thick, with its lowest 60% of atoms held. In rev-vdW-DF2 its surface energy is 14% above that of the lowest face that was tried, (111). In rev-vdW-DF2's tests of this slab with Cl, CO and an adatom, a finer k-mesh than the energies' moved an energy of adsorption by up to 0.01 eV (0.6%), a wider cell (where the site was the same) by 0.007 eV (0.4%), and more held layers by 0.02 eV (1.1%), where the percentages are of those energies' mean size.", "method": "Plane-wave PAW DFT in our DFT code. rev-vdW-DF2 made the structures and vibrations, from starts that learned potentials proposed, and r²SCAN+rVV10, optB88-vdW and RPBE are single points on those structures. optB88-vdW is close kin to rev-vdW-DF2, so their agreement shows little, and RPBE has no dispersion, so it binds large fragments too weakly. A star marks what is adsorbed. Each fragment is alone in its cell on a clean face, where a film that grows is crowded and rough. Energies are electronic, with no zero-point energy unless they say so. The slab is Rh80, with its lowest 48 atoms held, in a cell of 1.16 nm² by 25 Å, with a dipole correction. Its k-mesh is 2×2 shifted for structures and 3×3 for energies, which are extrapolated from a Gaussian smearing of 0.2 eV. Each energy had a search for lower electronic states. rev-vdW-DF2's also tested for a magnet, and the other methods have spin only where it found one. Wavenumbers are with the slab held still, so by the reduced mass the stretch of a bond to one of its atoms is too low, by up to about half where that atom is much the lighter. Reactants and products are each at their lowest found, and apart, from runs that aren't among those timed here. Free molecules and solids were relaxed in rev-vdW-DF2 too, in cells and meshes of their own, and each method has one cutoff for them and the slab. Atoms count as bonded within 1.22 times the sum of their covalent radii plus 0.1 Å, and hollows of different stacking aren't told apart.", "search": "The learned potential PET-MAD began 36 scans and 80 guesses with the bonds half made, and refined the lowest. Another learned potential climbed from 32 copies of the lowest tops. DFT tried 3 of the lowest paths, and a lower one may exist. Moves between sites and conformers are taken to be faster than the step. One calculator jumped between all these structures, which is the likely cause of any warning on its trajectory's energy.", "known_errors": ["Against 15 barriers of small molecules on Ru, Rh, Ir and NiAl, derived from measurements (three are those of functionals that match molecular beams, one of them RPBE), the mean absolute error was 0.41 eV (46% of the mean size) in rev-vdW-DF2, 0.50 (55%) in r²SCAN+rVV10, 0.35 (39%) in optB88-vdW and 0.16 (18%) in RPBE. On average rev-vdW-DF2 put the 7 from the gas 0.56 eV (77%) too low, the 5 splittings on the surface 0.29 eV (31%) too low and the 3 recombinations 0.28 eV (22%) too high. In rev-vdW-DF2, 29 differences between them of over 0.2 eV (0.87 on average) were 58% off, and 86% had the right sign. So rev-vdW-DF2 missed our pass mark (0.2 eV and 25%, with differences under 50% off and 85% right in sign). RPBE met it. Trends between faces are barely tested. No measured case had a halogen, a precursor or a large ligand, or was on Mo or a silicide.", "A random 162 steps were searched again on PET-MAD alone, about three times as hard and from another seed. In rev-vdW-DF2 its top was over 0.1 eV lower (about 14% of a typical barrier) in 24, and that much higher in 11. Only 10 of the lower ones were converged saddles that lead to the products, and those were at most 0.5 eV lower.", "As a test of the program alone, VASP made r²SCAN+rVV10 single points on the same structures for 1099 steps of smaller fragments without spin. Its barriers differed from our DFT code's by a mean 0.004 eV (0.6% of their mean size), and by at most 0.03."], "outcome": "On the lowest proposed path DFT couldn't converge this step's saddle, so the barrier is only an estimate, which may be too high or too low. The top is no stationary point: DFT relaxed it with its reacting coordinates held where PET-MAD's path was highest, and with springs on any other bond within the adsorbate that was about to part. Its distances from the slab were held too, as a first relaxation slid away from that point or was otherwise unsound. ", "reaction_energy_eV": {"rev-vdW-DF2": 0.5, "r²SCAN+rVV10": 0.23, "optB88-vdW": 0.52, "RPBE": 0.98, "range": "0.75 eV, 135% of their mean size (0.29 eV without RPBE)", "signs": "agree"}, "in_rev-vdW-DF2": {"apart": {"BHF2*": "no bond to the slab", "BHF*": "B to 2 Rh", "F*": "F to 2 Rh"}, "at_the_top": {"bonds_to_the_slab_Å": "none, and the nearest contact is 3.20 Å", "own_bonds_Å": {"F1–B2": 1.32, "B2–H3": 1.19, "B2–F4": 1.33}, "bader_charge_e": -0.03, "bader_charges_e": {"F1": -0.82, "B2": 2.2, "H3": -0.56, "F4": -0.85}, "work_function_eV": {"clean": 5.37, "with_it": 5.12}, "largest_move_of_a_slab_atom_Å": 0.01, "wavenumbers_cm-1": "31i 19i 6 13 53 74 522 882 1041 1128 1351 2634", "structure_Å": "F1 0.00 0.00 4.30; B2 -0.64 1.11 3.97; H3 -1.48 1.58 4.67; F4 -0.30 1.67 2.81"}}, "notes": ["Past the top further bonds part, to give BF* + F* + H*, so the path doesn't end at the equation's products, and any backward rate follows only from detailed balance. ", "No barrier was sought between the gas and its adsorbed state.", "In rev-vdW-DF2, r²SCAN+rVV10, optB88-vdW, RPBE the top lies below the reactants or the products, so the barrier is only the rise to the higher of those."], "run_times": ["a search for a fragment's poses with the learned potential PET-MAD (84 atoms): 714 s on 16 vCPUs (AMD EPYC).", "a search for a step's saddles with the learned potential PET-MAD (84 atoms): 3,259 s on 16 vCPUs (AMD EPYC).", "rev-vdW-DF2 search for a saddle and its ends in our DFT code, with the learned potential PET-MAD choosing the steps (84 atoms): 9,823 s on 16 vCPUs (AMD EPYC).", "rev-vdW-DF2 relaxation of a slab in our DFT code (80 atoms): 67 s on 16 vCPUs (Intel Xeon).", "rev-vdW-DF2 single point on a slab in our DFT code, with a search for lower electronic states, 3 runs (80 to 84 atoms): 36 to 1,292 s each on 16 vCPUs (AMD EPYC, Intel Xeon).", "r²SCAN+rVV10 single point on a slab in our DFT code, with a search for lower electronic states, 2 runs (80 to 84 atoms): 157 to 621 s each on 16 vCPUs (AMD EPYC, Intel Xeon).", "optB88-vdW single point on a slab in our DFT code, with a search for lower electronic states, 2 runs (80 to 84 atoms): 89 to 129 s each on 16 vCPUs (AMD EPYC, Intel Xeon).", "RPBE single point on a slab in our DFT code, with a search for lower electronic states, 2 runs (80 to 84 atoms): 51 to 153 s each on 16 vCPUs (AMD EPYC, Intel Xeon).", "searches for saddles and their ends with a learned potential, and not DFT (84 atoms): 17 s on one shared H100.", "rev-vdW-DF2 relaxation of a held top in our DFT code, with the learned potential PET-MAD choosing the steps (84 atoms): 300 s on 16 vCPUs (Intel Xeon).", "rev-vdW-DF2 force constants of an adsorbate by finite differences in our DFT code (84 atoms): 465 s on 16 vCPUs (AMD EPYC)."]}